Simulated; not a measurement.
{"formula": "La4Ir3Ga16", "space_group": "P4/mmm", "property": "electric field gradients and quadrupole couplings", "method": {"name": "r²SCAN", "program": "dft", "known_error": "These runs use's own PAW data, which differ from the ground state's."}, "notes": ["The gradients are for atoms at rest. Vzz is the tensor's principal value of largest size. A coupling is the size of eQVzz/h, for the isotope's tabulated quadrupole moment Q (Stone, IAEA, INDC(NDS)-0833, 2021). A site's number counts its element's sites in the structure's order.", "Spin–orbit coupling is left out, which can move the gradients at and beside Ir. In our tests it moved some heavy elements' by next to nothing, and Bi's in Bi₂Se₃ by over half."], "caution": "Some of these results are doubtful; see the notes after them.", "values": {"sites": {"La": {"Vzz_1e21_V_per_m2": 3.58, "asymmetry": 0.92, "isotope": "139La", "quadrupole_coupling_size_MHz": 17.8, "highest_NQR_line_MHz": 3.48}, "Ir1": {"Vzz_1e21_V_per_m2": -8.4, "asymmetry": 0.0, "Vzz_axis": "along c (towards a neighbouring Ga)", "isotope": "191Ir", "quadrupole_coupling_size_MHz": 166, "highest_NQR_line_MHz": 82.9}, "Ir2": {"Vzz_1e21_V_per_m2": 6.34, "asymmetry": 0.33, "Vzz_axis": "at right angles to c", "isotope": "191Ir", "quadrupole_coupling_size_MHz": 125, "highest_NQR_line_MHz": 63.7}, "Ga1": {"Vzz_1e21_V_per_m2": -4.3, "asymmetry": 0.0, "isotope": "69Ga", "quadrupole_coupling_size_MHz": 17.8, "highest_NQR_line_MHz": 8.88}, "Ga2": {"Vzz_1e21_V_per_m2": 5.81, "asymmetry": 0.0, "isotope": "69Ga", "quadrupole_coupling_size_MHz": 24.0, "highest_NQR_line_MHz": 12.0}, "Ga3": {"Vzz_1e21_V_per_m2": 4.22, "asymmetry": 0.37, "isotope": "69Ga", "quadrupole_coupling_size_MHz": 17.4, "highest_NQR_line_MHz": 8.92}, "Ga4": {"Vzz_1e21_V_per_m2": 15.5, "asymmetry": 0.36, "isotope": "69Ga", "quadrupole_coupling_size_MHz": 64.1, "highest_NQR_line_MHz": 32.7}}}, "structure": {"cell": {"a": 6.253, "c": 11.459}, "sites": [["La", "4i", 0, 0.5, 0.1965], ["Ir", "1a", 0, 0, 0], ["Ir", "2e", 0, 0.5, 0.5], ["Ga", "2g", 0, 0, 0.2255], ["Ga", "2h", 0.5, 0.5, 0.1893], ["Ga", "4j", 0.2892, 0.2892, 0], ["Ga", "8r", 0.2453, 0.2453, 0.3857]], "relaxed_in": "r²SCAN", "starting_structure": "a guess, made by putting other elements into a known structure and scaling its cell"}, "ground_state": {"method": "r²SCAN", "program": "dft", "energy_above_hull_meV_per_atom": 22, "magnetic_order": "none"}, "notes_on_the_results": {"notes": ["By Löwdin's projections in the DFT code, Ir1's d orbitals hold 8.03 electrons, and dxy + dx²−y² − (dxz + dyz)/2 − dz² is −0.04, with z along the axis of Vzz; Ir2's d orbitals hold 8.06 electrons, and dxy + dx²−y² − (dxz + dyz)/2 − dz² is 0.00, with z along the axis of Vzz. These counts move charge from anions to cations, so they compare only between sites with like neighbours, and to about 0.03 electron. A positive imbalance makes Vzz more positive, but uneven p orbitals, which aren't counted, often outweigh it.", "The gradient at Ir1 and Ir2 is less sure than the known error says.", "At La, Ga1, Ga2, Ga3 and Ga4, a coarser mesh of k-points may change the gradient by up to a quarter, or by 0.04 × 10²¹ V/m² where it is small.", "Where the asymmetry is near 1, Vzz's sign and axis say little."]}, "run_times": {"this_property": ["r²SCAN single point with electric field gradients (23 atoms, 400 k-points): 2.3 min on 4 vCPUs (Intel Xeon).", "r²SCAN single point with electric field gradients on a coarser k-mesh as a check (23 atoms, 192 k-points): 79 s on 4 vCPUs (Intel Xeon).", "r²SCAN single point (23 atoms, 192 k-points): 37 s on 16 vCPUs (Intel Xeon).", "Together these used 24 vCPU-minutes."]}}